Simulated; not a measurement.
{"series": "Responses to fields and strains: HfO2 with 2 La on cation sites and 2 Ta on cation sites, in a cell of 32 formula units, as a (001) film", "what_changes": "the strain", "about": "These values are gathered from the members' own records, and the series may have further members that aren't given here. A pair of members is compared in the methods that have both. The methods disagree on it if two put it in opposite orders, each by more than any stated margin, and it's otherwise too close to tell if one is within that margin. Signs are counted likewise. A percentage is null where the mean size is within the margin. Agreement between methods doesn't show that they're right.", "quantities": [{"quantity": "the polar phase's static permittivity normal to the film", "methods_and_checks": ["DFT, for one domain at 0 K, from structures that the learned potential PET-MAD proposed. Each functional has its own relaxations. Against measurements, the static permittivity of stress-free cells in r²SCAN+rVV10 had errors of −31 to +145% (8 values) in HfO2 and its alloys and −11 to +27% (6 values) in ZrO2 and its alloys."], "members": [{"member": "-2%", "r²SCAN+rVV10": 22.6, "r²SCAN": 23.1, "PBEsol": 23.6, "LDA": 22.5}, {"member": "0%", "r²SCAN+rVV10": 23.3, "r²SCAN": 24.3, "PBEsol": 24.3, "LDA": 22.8}, {"member": "2%", "r²SCAN+rVV10": 26.0, "r²SCAN": 28.8, "PBEsol": 27.2, "LDA": 24.6}], "agreement": {"margin": 0.2, "all methods": {"on_each_member's_sign": {"agree": 3, "disagree": 0}, "on_each_pair's_order": {"agree": 3, "disagree": 0}}, "r²SCAN against r²SCAN+rVV10": {"on_each_member's_sign": {"agree": 3, "disagree": 0}, "on_each_pair's_order": {"agree": 3, "disagree": 0}, "mean_difference": 1.43, "mean_absolute_difference_as_percent_of_the_mean_size": 6.0, "mean_absolute_difference_in_changes_between_members_as_percent_of_their_mean_size": 67.6}, "PBEsol against r²SCAN+rVV10": {"on_each_member's_sign": {"agree": 3, "disagree": 0}, "on_each_pair's_order": {"agree": 3, "disagree": 0}, "mean_difference": 1.07, "mean_absolute_difference_as_percent_of_the_mean_size": 4.5, "mean_absolute_difference_in_changes_between_members_as_percent_of_their_mean_size": 5.9}, "LDA against r²SCAN+rVV10": {"on_each_member's_sign": {"agree": 3, "disagree": 0}, "on_each_pair's_order": {"agree": 3, "disagree": 0}, "mean_difference": -0.667, "mean_absolute_difference_as_percent_of_the_mean_size": 2.8, "mean_absolute_difference_in_changes_between_members_as_percent_of_their_mean_size": 38.2}}}, {"quantity": "the polar phase's e33, in C/m²", "methods_and_checks": ["DFT, for one domain at 0 K, from structures that the learned potential PET-MAD proposed. Each functional has its own relaxations. Signs are for an axis along the polarisation, as counted from the fluorite structure. This quantity wasn't checked against measurements in HfO2 or ZrO2."], "members": [{"member": "-2%", "r²SCAN+rVV10": -1.0, "r²SCAN": -0.79, "PBEsol": -0.9, "LDA": -1.11}, {"member": "0%", "r²SCAN+rVV10": -1.56, "r²SCAN": -1.45, "PBEsol": -1.47, "LDA": -1.61}, {"member": "2%", "r²SCAN+rVV10": -2.34, "r²SCAN": -2.69, "PBEsol": -2.24, "LDA": -2.2}], "agreement": {"margin": 0.015, "all methods": {"on_each_member's_sign": {"agree": 3, "disagree": 0}, "on_each_pair's_order": {"agree": 3, "disagree": 0}}, "r²SCAN against r²SCAN+rVV10": {"on_each_member's_sign": {"agree": 3, "disagree": 0}, "on_each_pair's_order": {"agree": 3, "disagree": 0}, "mean_difference": -0.01, "mean_absolute_difference_as_percent_of_the_mean_size": 13.7, "mean_absolute_difference_in_changes_between_members_as_percent_of_their_mean_size": 41.8}, "PBEsol against r²SCAN+rVV10": {"on_each_member's_sign": {"agree": 3, "disagree": 0}, "on_each_pair's_order": {"agree": 3, "disagree": 0}, "mean_difference": 0.0967, "mean_absolute_difference_as_percent_of_the_mean_size": 5.9, "mean_absolute_difference_in_changes_between_members_as_percent_of_their_mean_size": 0.7}, "LDA against r²SCAN+rVV10": {"on_each_member's_sign": {"agree": 3, "disagree": 0}, "on_each_pair's_order": {"agree": 3, "disagree": 0}, "mean_difference": -0.00667, "mean_absolute_difference_as_percent_of_the_mean_size": 6.1, "mean_absolute_difference_in_changes_between_members_as_percent_of_their_mean_size": 18.7}}}, {"quantity": "the polar phase's d33 with its plane clamped, in pm/V", "methods_and_checks": ["DFT, for one domain at 0 K, from structures that the learned potential PET-MAD proposed. Each functional has its own relaxations. Signs are for an axis along the polarisation, as counted from the fluorite structure. This quantity wasn't checked against measurements in HfO2 or ZrO2."], "members": [{"member": "-2%", "r²SCAN+rVV10": -2.49, "r²SCAN": -1.96, "PBEsol": -2.31, "LDA": -2.76}, {"member": "0%", "r²SCAN+rVV10": -4.19, "r²SCAN": -3.85, "PBEsol": -4.09, "LDA": -4.36}, {"member": "2%", "note": "Its own record lists a doubt. The polar phase's softest strain has a modulus of 60 GPa in r²SCAN+rVV10, 37 GPa in r²SCAN, 55 GPa in PBEsol and 71 GPa in LDA, so the constants d that involve it are uncertain.", "r²SCAN+rVV10": -6.97, "r²SCAN": -8.39, "PBEsol": -6.92, "LDA": -6.53}], "agreement": {"margin": 0.05, "all methods": {"on_each_member's_sign": {"agree": 3, "disagree": 0}, "on_each_pair's_order": {"agree": 3, "disagree": 0}}, "r²SCAN against r²SCAN+rVV10": {"on_each_member's_sign": {"agree": 3, "disagree": 0}, "on_each_pair's_order": {"agree": 3, "disagree": 0}, "mean_difference": -0.183, "mean_absolute_difference_as_percent_of_the_mean_size": 16.8, "mean_absolute_difference_in_changes_between_members_as_percent_of_their_mean_size": 43.5}, "PBEsol against r²SCAN+rVV10": {"on_each_member's_sign": {"agree": 3, "disagree": 0}, "on_each_pair's_order": {"agree": 3, "disagree": 0}, "mean_difference": 0.11, "mean_absolute_difference_as_percent_of_the_mean_size": 2.4, "mean_absolute_difference_in_changes_between_members_as_percent_of_their_mean_size": 2.9}, "LDA against r²SCAN+rVV10": {"on_each_member's_sign": {"agree": 3, "disagree": 0}, "on_each_pair's_order": {"agree": 3, "disagree": 0}, "mean_difference": 0.0, "mean_absolute_difference_as_percent_of_the_mean_size": 6.4, "mean_absolute_difference_in_changes_between_members_as_percent_of_their_mean_size": 15.8}}}, {"quantity": "the monoclinic phase's static permittivity normal to the film, with its long axis (when stress-free) along the film's normal and its twofold axis in the film's plane", "methods_and_checks": ["DFT, for one domain at 0 K, from structures that the learned potential PET-MAD proposed. Each functional has its own relaxations. Against measurements, the static permittivity of stress-free cells in r²SCAN+rVV10 had errors of −31 to +145% (8 values) in HfO2 and its alloys and −11 to +27% (6 values) in ZrO2 and its alloys."], "members": [{"member": "-2%", "r²SCAN+rVV10": 15.5, "r²SCAN": 15.8, "PBEsol": 16.0, "LDA": 15.2}, {"member": "0%", "r²SCAN+rVV10": 15.6, "r²SCAN": 16.1, "PBEsol": 16.3, "LDA": 15.4}], "agreement": {"margin": 0.2, "all methods": {"on_each_member's_sign": {"agree": 2, "disagree": 0}, "on_each_pair's_order": {"agree": 0, "disagree": 0, "too_close_to_tell": 1}}, "r²SCAN against r²SCAN+rVV10": {"on_each_member's_sign": {"agree": 2, "disagree": 0}, "on_each_pair's_order": {"agree": 0, "disagree": 0, "too_close_to_tell": 1}, "mean_difference": 0.4, "mean_absolute_difference_as_percent_of_the_mean_size": 2.6, "mean_absolute_difference_in_changes_between_members_as_percent_of_their_mean_size": null}, "PBEsol against r²SCAN+rVV10": {"on_each_member's_sign": {"agree": 2, "disagree": 0}, "on_each_pair's_order": {"agree": 0, "disagree": 0, "too_close_to_tell": 1}, "mean_difference": 0.6, "mean_absolute_difference_as_percent_of_the_mean_size": 3.9, "mean_absolute_difference_in_changes_between_members_as_percent_of_their_mean_size": null}, "LDA against r²SCAN+rVV10": {"on_each_member's_sign": {"agree": 2, "disagree": 0}, "on_each_pair's_order": {"agree": 0, "disagree": 0, "too_close_to_tell": 1}, "mean_difference": -0.25, "mean_absolute_difference_as_percent_of_the_mean_size": 1.6, "mean_absolute_difference_in_changes_between_members_as_percent_of_their_mean_size": null}}}]}